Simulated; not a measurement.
{"formula": "InPS4", "space_group": "I-4", "property": "point defect", "of": {"defect": "F on S's site"}, "method": {"name": "r²SCAN supercell at one k-point, searched from several starting structures in PBEsol, corrected for its size, and set against HSE06's band edges", "program": "VASP 6.6.1, with our DFT code for the band edges and the permittivity, and pydefect 0.10.1 for the correction", "known_error": "Twenty donors' levels were 0.15 eV from measured ones on average, but the seven deeper than 0.1 eV were 0.4 off and the worst 1.4; formation energies were 0.5 eV off for Schottky and Frenkel pairs, nearly all in halides, and a like calculation of neutral oxygen vacancies was 0.8 eV off."}, "notes": ["Charges from +1 to −1 were calculated, in a supercell of 48 atoms whose images lie 11.5 Å apart. There, at one mean-value k-point, away from Γ, VASP relaxed ten defect structures with PBEsol, and then, with r²SCAN, the best at each charge that the defect held. A relaxation stops, often at its first step in the second functional, once it is predicted to gain under 4 meV more in the first or 8 meV in the second, and that gain is counted. One that runs out of steps may have up to 50 meV left. The size correction (after Kumagai and Oba) uses a static permittivity of 7.6 to 10.1 by axis.", "The remaining notes are on the crystal's structure and ground state.", "The gap in r²SCAN is typically 20 to 30% too narrow, by our tests."], "caution": "Some of these results are doubtful; see the notes after them.", "structure": {"cell": {"a": 5.757, "c": 9.043}, "sites": [["In", "2a", 0, 0, 0], ["P", "2c", 0, 0.5, 0.25], ["S", "8g", 0.1953, 0.2688, 0.3693]], "relaxed_in": "r²SCAN", "starting_structure": "a measured one from the Crystallography Open Database"}, "values": {"host_band_gap_eV": 3.5, "stable_charges": [1, -1], "transition_levels": [{"charges": "+1/-1", "above_valence_band_eV": 2.06, "below_conduction_band_eV": 1.43}], "formation_energy_with_fermi_level_at_valence_band_top_eV": {"+1": -0.45, "0": 1.98, "-1": 3.68}, "formation_energy_with_fermi_level_in_mid_gap_eV": 1.3, "growth_for_these_energies": {"favours_the_defect": "most", "chemical_potentials_from_elements_at_0_K_eV": {"F": -3.22, "S": -0.09}, "in_equilibrium_with": ["solid In₂S₃ from the Materials Project", "solid In₄(P₂S₆)₃ from the Materials Project", "solid PSF₃ (structure by analogy)"]}, "capture_of_a_carrier": {"charge_before": 0, "captures": "electron", "zero_phonon_line_eV": 1.8, "relaxation_energy_eV": 1.38, "mean_phonon_energy_meV": null, "huang_rhys_factor": null, "classical_barrier_to_nonradiative_capture_eV": null, "emission_peak_if_radiative_eV": null, "emission_width_at_300_K_eV": null}}, "ground_state": {"method": "r²SCAN", "program": "our DFT code", "energy_above_hull_meV_per_atom": 0, "magnetic_order": "none"}, "notes_on_the_results": {"notes": ["Aligned by the mean electrostatic potential, HSE06's valence-band top lies 0.42 eV below r²SCAN's, and its conduction-band bottom 0.18 eV above r²SCAN's, whose gap is 2.89 eV with the supercell's settings. Unless it is said below, a deep level stays put while those edges move, so its depth changes by that edge's shift.", "The level (+1/−1) takes more than one electron at once (negative U), and there the charge 0 lies 0.36 eV higher.", "At a charge of +1, it has 1 P at 1.60 Å, where S had 1 P at 2.05 Å and 1 In at 2.50 Å (of which 1 In is now 3.74 Å away), and lies 0.6 Å off the site, and one In atom has moved 1.2 Å away from the defect's site. At a charge of −1, it has 1 In at 1.98 Å, where S had 1 P at 2.05 Å and 1 In at 2.50 Å (of which 1 P is now 2.87 Å away), and lies 1.2 Å off the site.", "At a charge of 0 the defect can capture an electron from the conduction-band bottom, which frees 1.80 eV. The atoms then rearrange, by 14.0 amu^½ Å in mass-weighted distance, and give 1.38 eV to phonons, so the emission peaks at 0.42 eV. Of that relaxation, 0.02 eV is the correction for the cell's size, mostly for the ions' polarisation beyond it. The motion and its forces are only those within the cell. An atom moves by 1.5 Å or more, so that distance is too long if a like site lies nearer. By the forces that set off that motion, the phonons' mean energy is 19 meV, and so the Huang–Rhys factor is 72. That makes the band 0.38 eV wide at half its height in the cold, and 0.64 eV at 300 K. The two states' parabolas cross 0.03 eV up, which is the classical barrier to capture without light. Any error in HSE06's gap passes into these energies. This capture is at the level (0/−1), 1.70 eV above the valence-band top and 1.80 eV below the conduction-band bottom. That isn't among the levels above, since the state at a charge of 0 misses being stable by 0.36 eV where it comes nearest. In that state, with one unpaired electron and 76% of the atoms' spin on one In and two S, it has 1 P at 1.60 Å, where S had 1 P at 2.05 Å and 1 In at 2.50 Å (of which 1 In is now 3.41 Å away), and lies 0.6 Å off the site, and one In atom has moved 1.0 Å away from the defect's site. One pair of parabolas doesn't describe so long a move, so the phonons' energy, the Huang–Rhys factor and the barrier can't be trusted. By these energies so much of what the capture frees goes to phonons that it would hardly give light, so its peak and width are only for information. The electron is taken from its band's edge, though by this method it first traps itself in this crystal, by 0.51 eV, which would lower the zero-phonon line by as much. In our tests in GaN, this method's emission peaks were 0.15 to 0.9 eV too low.", "F₂ is taken as no richer than at 1000 K and 1 bar, and all else is at 0 K. With the Fermi level less than 0.45 eV above the valence-band top its energy is below zero, so it would form until it had pushed the Fermi level back.", "Only the nearest neighbours are listed, so longer bonds may be left out. HSE06 often makes so wide a gap too narrow, by a few tenths of an eV or, in the widest, by over 2 eV, so levels may lie further from one edge or both than is given, and one just inside the true gap may be missed. The edges' error also passes into the formation energies of charged states, and of those with a shallow or localised carrier.", "The remaining notes are on the crystal's structure and ground state.", "Learned potentials relaxed some other structures of this formula and put them higher, and DFT didn't calculate them, so one may still be lower."]}, "run_times": {"this_property": ["Our DFT code, r²SCAN single point (6 atoms, 4×4×4 k-mesh): 6 s on 4 vCPUs (AMD EPYC).", "Our DFT code, HSE06 single point with band energies (6 atoms, 4×4×4 k-mesh, bands at 1 k-point): 15 s on 16 vCPUs (AMD EPYC).", "Our DFT code, r²SCAN single point with band energies (6 atoms, 5×5×5 k-mesh, bands at 4 k-points): 7 s on 4 vCPUs (AMD EPYC).", "Our DFT code, r²SCAN DFPT Γ-point phonons, permittivity and Born charges with their ground state (6 atoms, 5×5×5 k-mesh, further k-points of its own for the field's response): 17 s on 16 vCPUs (AMD EPYC).", "pydefect, finite-size charge corrections, 11 runs: 2 s each on 4 vCPUs (AMD EPYC), summing to 22 s.", "Its runs, timed or not, include those on the perfect crystal, and any on an element, but not those behind its hull of competing phases."]}}